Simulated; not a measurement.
{"title": "N₂H₄(g) → NH₂* + NH₂*, at two top atoms that face each other across a trough (bare In and bare N) on InN(10-10)", "sort": "dissociative adsorption", "process": "epitaxy on InN from the vapour, or its doping, pretreatment or contamination", "equation": "N₂H₄(g) → NH₂* + NH₂*", "surface": "InN(10-10): the unreconstructed m-plane. It is clean. The site is two top atoms that face each other across a trough (In and N), which are bare. In the equation, * marks a group on the surface.", "molecules": ["hydrazine"], "series": [{"series": "dissociative adsorption, as the crystal changes (reaction: N₂H₄(g) → NH₂* + NH₂*; face: (10-10); cover of the other sites: none; site: two top atoms that face each other across a trough)", "what_changes": "the crystal", "here": "InN, at two top atoms that face each other across a trough (bare In and bare N)"}, {"series": "dissociative adsorption, as the reaction changes (crystal: InN; face: (10-10); cover of the other sites: none; at two top atoms that face each other across a trough (bare In and bare N))", "what_changes": "the reaction", "here": "N₂H₄(g) → NH₂* + NH₂*"}, {"series": "dissociative adsorption, as the site changes (reaction: N₂H₄(g) → NH₂* + NH₂*; crystal: InN; face: (10-10); cover of the other sites: none)", "what_changes": "the site", "here": "at two top atoms that face each other across a trough (bare In and bare N)"}], "method": {"slab": "The slab has 6 atomic layers, and was built at the bulk's r²SCAN+rVV10 lattice constants. Its lowest two layers are held, as is the underside's ending of H. The top's reconstruction and cover were chosen, and weren't tested against others. For this record DFT relaxed all but the 48 held atoms of the slab's 112 (In₄₈N₄₈H₁₆), in a periodic cell of 14.15 by 11.41 Å at 90° (1.61 nm²) that is 25 Å high.", "dft": "Plane-wave PAW DFT in our DFT code, with a cutoff of 510 eV (around which the plane waves fade out), a 2×2 mesh of k-points shifted from Γ by 0.5 and 0.5 of a step, Gaussian smearing of 0.02 eV and a dipole correction. Each gas is one molecule in a box, at the same cutoff. Structures were converged on r²SCAN+rVV10's own forces, to 0.03 eV/Å unless a doubt says otherwise, by our optimiser, in which a learned potential only chooses the next point. Each energy is then a single point with a search for lower electronic states, magnetic ones included. The values in HSE06-D3(BJ), rev-vdW-DF2 and RPBE are such single points on r²SCAN+rVV10's structures, and not those methods' own minima or saddles. RPBE has no dispersion term, so can put a state that dispersion binds, as it does a large adsorbed molecule, far too high.", "search": "Paths were searched with the potential PET-MAD (PET-MAD-S 1.6, learned from r²SCAN without spin), with D3(BJ) added. From 2 choices of reacting atoms it relaxed 97 poses with the bonds half made, tried to climb from 5 of them to saddles, and drove the bonds from 10 other starts, and found 13 paths, repeats included. The choices were of these sorts: NH₂ goes to the In atom and NH₂ to the N atom; NH₂ goes to the N atom and NH₂ to the In atom. 3 of the lowest paths were then tried in DFT. The record gives one that runs downhill from the gas if there is one, and otherwise the lowest, preferring those without side reactions. Each saddle has a negative curvature in DFT, and was followed down on both sides. A lower path, or another reaction altogether, may exist. Any barrier between the gas and the path's start wasn't searched for in DFT.", "zero_point_terms": "They are harmonic, from the vibrations of 14 atoms at and around the reacting bonds, with all the others held. Each is for r²SCAN+rVV10's own states, and needn't suit a method whose value is between others.", "warnings": "The optimiser's points go through the program's interface for dynamics, which can warn of a trajectory's energy whenever the search jumps to an unrelated structure. A real change of electronic state at a given structure shows against its single point, and is then listed as a doubt."}, "known_errors": ["This sort of step missed our check against measurements. Against 3 measured activation energies of hydrides' and HCl's sticking on Si(001) and Ge(001), with zero-point terms added and the lowest of our mechanisms for each, r²SCAN+rVV10 was off by 0.33 eV on average (98% of their mean size), and too low in each. On the same structures the error was 0.26 eV (77%) in HSE06-D3(BJ), 0.21 eV (62%) in rev-vdW-DF2, 0.19 eV (57%) in RPBE. An apparent activation energy of sticking is only a rough measure of the saddle's energy from the gas.", "In 94 random steps of this kind, a second search with two to four times the tries found a path more than 0.1 eV lower, or one with no barrier, in 6, where barriers averaged 1.0 eV. Six slower ones hadn't ended, and neither search can find a mechanism that wasn't among its routes.", "On our structures, mostly of non-metals, VASP's single points repeated 133 of r²SCAN+rVV10's barriers to 0.008 eV on average (1% of their mean size), and 159 reaction energies to 0.012 eV (1%). A finer k-mesh moved such values by under 0.01 eV on average (under 1%), and by 0.17 eV at most.", "Energies are electronic ones, extrapolated to no smearing, with no zero-point, thermal or entropy terms and no spin–orbit coupling. They hold for this slab and coverage, and the slab's size wasn't varied for this case."], "doubts": ["Some of these results are doubtful; see the notes after them."], "reacting_bonds": {"site_and_mechanism": "NH₂ goes to the N atom and NH₂ to the In atom", "bonds_to_form": ["N113–N14", "N114–In2"], "bonds_to_break": ["N113–N114"]}, "outcome": "One saddle was found on the path.", "values": [{"quantity": "barrier", "definition": "The energy of the saddle less that of the adsorbed complex. The path itself starts 0.30 eV above the latter, and no barrier between those two was calculated.", "eV": {"r²SCAN+rVV10": 2.0, "HSE06-D3(BJ)": 2.33, "rev-vdW-DF2": 1.89, "RPBE": 1.79}, "agreement": "The slab's 3 methods with dispersion span 0.44 eV, or 22% of r²SCAN+rVV10's value.", "zero_point_term_to_add_eV": {"r²SCAN+rVV10": -0.13}}, {"quantity": "saddle's energy from the gas", "definition": "The energy of the saddle less that of the reactants apart. It's negative where the saddle lies below the gas's level.", "eV": {"r²SCAN+rVV10": 0.08, "HSE06-D3(BJ)": 0.52, "rev-vdW-DF2": 0.15, "RPBE": 0.76}, "agreement": "The slab's 3 methods with dispersion agree on the sign, and span 0.44 eV. RPBE, without dispersion, has the same sign as r²SCAN+rVV10.", "zero_point_term_to_add_eV": {"r²SCAN+rVV10": -0.07}}, {"quantity": "reverse barrier", "definition": "The energy of the saddle less that of the path's end.", "eV": {"r²SCAN+rVV10": 2.08, "HSE06-D3(BJ)": 2.32, "rev-vdW-DF2": 1.96, "RPBE": 1.96}, "agreement": "The slab's 3 methods with dispersion span 0.36 eV, or 17% of r²SCAN+rVV10's value.", "zero_point_term_to_add_eV": {"r²SCAN+rVV10": -0.08}}, {"quantity": "adsorption energy", "definition": "The energy of the adsorbed complex less that of the reactants apart. It's negative where the gas binds, before it reacts. Only places near the reacting sites were searched.", "eV": {"r²SCAN+rVV10": -1.92, "HSE06-D3(BJ)": -1.81, "rev-vdW-DF2": -1.74, "RPBE": -1.03}, "agreement": "The slab's 3 methods with dispersion agree on the sign, and span 0.18 eV, or 9% of r²SCAN+rVV10's value. RPBE, without dispersion, has the same sign as r²SCAN+rVV10.", "zero_point_term_to_add_eV": {"r²SCAN+rVV10": 0.06}}, {"quantity": "reaction energy", "definition": "The energy of the path's end less that of the reactants apart. It's negative where the step releases energy. The product is the minimum in which this path ends, and may not be the lowest.", "eV": {"r²SCAN+rVV10": -2.0, "HSE06-D3(BJ)": -1.8, "rev-vdW-DF2": -1.82, "RPBE": -1.2}, "agreement": "The slab's 3 methods with dispersion agree on the sign, and span 0.20 eV, or 10% of r²SCAN+rVV10's value. RPBE, without dispersion, has the same sign as r²SCAN+rVV10.", "zero_point_term_to_add_eV": {"r²SCAN+rVV10": 0.01}}], "rate_constants": {"about": "log₁₀ of rates in s⁻¹ over one saddle at one site, by harmonic transition-state theory. Each takes its method's energies, and r²SCAN+rVV10's quantum vibrations of the atoms that the zero-point terms cover, with those under 50 cm⁻¹ raised to that. The spread is that of the methods with dispersion. It isn't the whole error, since tunnelling, other paths, anharmonic motion and the other atoms' entropy are left out. None is given where a barrier is too low for the theory, or from a molecule that the method binds by under 3kT. They haven't been checked against measurements, and aren't rates of growth or etching.", "tables": [{"of": "From the gas over the saddle. It's for a free site and an ideal gas at 1 Torr, and holds while adsorbed molecules mostly desorb again. None is given where they would mostly fill the site.", "rates": [{"celsius": 550, "log10_per_second": {"r²SCAN+rVV10": 1.7, "HSE06-D3(BJ)": -1.0, "rev-vdW-DF2": 1.3, "RPBE": -2.5}, "spread_in_decades": 2.7}, {"celsius": 700, "log10_per_second": {"r²SCAN+rVV10": 1.9, "HSE06-D3(BJ)": -0.4, "rev-vdW-DF2": 1.5, "RPBE": -1.7}, "spread_in_decades": 2.3}]}, {"of": "From the adsorbed complex over the saddle. The molecule can desorb instead, so this doesn't rank gases by how readily they react.", "rates": [{"celsius": 400, "log10_per_second": {"r²SCAN+rVV10": -0.2, "HSE06-D3(BJ)": -2.7, "rev-vdW-DF2": 0.6, "RPBE": 1.4}, "spread_in_decades": 3.3}, {"celsius": 550, "log10_per_second": {"r²SCAN+rVV10": 2.5, "HSE06-D3(BJ)": 0.5, "rev-vdW-DF2": 3.2, "RPBE": 3.8}, "spread_in_decades": 2.7}, {"celsius": 700, "log10_per_second": {"r²SCAN+rVV10": 4.4, "HSE06-D3(BJ)": 2.7, "rev-vdW-DF2": 5.0, "RPBE": 5.5}, "spread_in_decades": 2.3}]}, {"of": "Backwards from the path's end over the saddle.", "rates": [{"celsius": 400, "log10_per_second": {"r²SCAN+rVV10": -1.7, "HSE06-D3(BJ)": -3.5, "rev-vdW-DF2": -0.8, "RPBE": -0.8}, "spread_in_decades": 2.7}, {"celsius": 550, "log10_per_second": {"r²SCAN+rVV10": 1.1, "HSE06-D3(BJ)": -0.4, "rev-vdW-DF2": 1.8, "RPBE": 1.8}, "spread_in_decades": 2.2}, {"celsius": 700, "log10_per_second": {"r²SCAN+rVV10": 3.0, "HSE06-D3(BJ)": 1.8, "rev-vdW-DF2": 3.6, "RPBE": 3.6}, "spread_in_decades": 1.8}]}]}, "states": {"about": "All of these are r²SCAN+rVV10's, unless a key names another method. An atom's number is its place in the cell, and a bonded neighbour is any atom within about 1.3 times the sum of the covalent radii, which at a saddle can be a mere contact. Energies count from the surface before the step, with any arriving gas far away. An imaginary wavenumber is from DFT's curvature along a direction that the optimiser's model gave, so its size is a lower limit. Stiff vibrations are the harmonic ones above 1300 cm⁻¹, of the atoms around the reacting bonds alone. A slab's gap and edges are those of the whole thin slab at its k-points, surface states and underside included, so they aren't the material's own. Those points omit Γ, so they can overstate even the slab's gap, and serve only to compare states. Where a molecule has no bound empty level, its LUMO is a state of its box. The dipole is the whole cell's, and is positive where its positive end is on top.", "in_order": [{"state": "the surface before the step", "is": "a minimum", "bonded_neighbours_Å": {"In2": "N6 2.04, N23 2.12, N22 2.12", "N14": "In10 2.04, In18 2.11, In19 2.11"}, "bader_charges_e": {"In2": 1.42, "N14": -1.45}, "gap_eV": {"r²SCAN+rVV10": 1.18, "HSE06-D3(BJ)": 1.8}, "band_edges_from_the_vacuum_eV": {"r²SCAN+rVV10": {"highest_filled": -5.43, "lowest_empty": -4.24}, "HSE06-D3(BJ)": {"highest_filled": -5.75, "lowest_empty": -3.95}}, "dipole_e_Å": 0.51}, {"state": "the arriving gas", "is": "a molecule of N₂H₄", "lengths_Å": {"N113–N114": 1.43}, "stiff_vibrations_per_cm": [1306, 1338, 1673, 1688, 3439, 3452, 3548, 3554], "bonded_neighbours_Å": {"N113": "H117 1.01, H118 1.02, N114 1.43", "N114": "H115 1.01, H116 1.02, N113 1.43"}, "bader_charges_e": {"N113": -0.69, "N114": -0.69}, "homo_lumo_gap_eV": {"r²SCAN+rVV10": 5.76, "HSE06-D3(BJ)": 6.3}}, {"state": "the adsorbed complex", "is": "a minimum off the path, the lowest that was found with the gas whole, which may lie at another site", "energy_eV": -1.92, "lengths_Å": {"N113–N114": 1.47, "N114–In2": 2.43, "N113–In1": 2.43}, "stiff_vibrations_per_cm": [1445, 1655, 1665, 2795, 2835, 3495, 3519], "bonded_neighbours_Å": {"In1": "N5 2.06, N22 2.14, N21 2.16, N113 2.43", "In2": "N6 2.06, N22 2.14, N23 2.16, N114 2.43", "N113": "H118 1.01, H117 1.05, N114 1.47, In1 2.43", "N114": "H115 1.01, H116 1.05, N113 1.47, In2 2.43"}, "bader_charges_e": {"In1": 1.51, "In2": 1.51, "N113": -0.8, "N114": -0.8, "sum over the atoms from the gas": 0.11}, "gap_eV": {"r²SCAN+rVV10": 1.12, "HSE06-D3(BJ)": 1.74}, "dipole_e_Å": 1.19, "other_bonds_since_the_reactants": "In1–N113 formed"}, {"state": "the path's start", "is": "a minimum", "energy_eV": -1.62, "lengths_Å": {"N113–N14": 2.79, "N114–In2": 3.26, "N113–N114": 1.45}, "other_bonds_since_the_reactants": "In2–N113 formed"}, {"state": "the saddle", "is": "a saddle", "energy_eV": 0.08, "lengths_Å": {"N113–N14": 2.05, "N114–In2": 2.21, "N113–N114": 1.97}, "angles_deg": {"N114–N113–N14": 166, "N113–N114–In2": 76}, "imaginary_wavenumber_per_cm": 415, "stiff_vibrations_per_cm": [1506, 1537, 3432, 3472, 3541, 3583], "bonded_neighbours_Å": {"In2": "N6 2.10, N22 2.19, N23 2.19, N114 2.21, N113 2.58", "N14": "In10 2.07, In19 2.15, In18 2.15", "N113": "H118 1.02, H117 1.02, In2 2.58", "N114": "H116 1.01, H115 1.01, In2 2.21"}, "bader_charges_e": {"In2": 1.64, "N14": -1.3, "N113": -0.7, "N114": -1.02, "sum over the atoms from the gas": -0.22}, "gap_eV": {"r²SCAN+rVV10": 0.98, "HSE06-D3(BJ)": 1.6}, "dipole_e_Å": 1.01}, {"state": "the path's end", "is": "a minimum", "energy_eV": -2.0, "lengths_Å": {"N113–N14": 1.46, "N114–In2": 2.29, "N113–N114": 3.26}, "stiff_vibrations_per_cm": [1530, 1633, 3392, 3456, 3478, 3556], "bonded_neighbours_Å": {"In2": "N6 2.11, N22 2.17, N23 2.24, N114 2.29", "N14": "N113 1.46, In10 2.17, In19 2.22, In18 2.24", "N113": "H118 1.02, H117 1.02, N14 1.46", "N114": "H116 1.02, H115 1.02, In1 2.25, In2 2.29"}, "bader_charges_e": {"In2": 1.59, "N14": -0.98, "N113": -0.74, "N114": -1.24, "sum over the atoms from the gas": -0.53}, "gap_eV": {"r²SCAN+rVV10": 0.92, "HSE06-D3(BJ)": 1.51}, "dipole_e_Å": 1.0, "other_bonds_since_the_reactants": "In1–N114 formed"}]}, "structures": {"about": "Positions in Å of the reacting groups and the atoms that hold them, with the vacuum along +z. The slab is periodic in its plane, so two bonded atoms may be printed a cell apart. The minima and saddles are r²SCAN+rVV10's.", "the path's start": "In1 1.78 2.99 14.51; In2 5.29 2.93 14.75; N6 5.30 5.00 14.86; In10 5.31 -2.70 14.55; N14 5.30 -0.67 14.83; In18 3.53 -0.02 13.81; In19 7.09 -0.03 13.85; N22 3.55 2.12 13.75; N23 7.06 2.12 13.79; N113 5.06 1.52 16.55; N114 3.77 1.40 17.20; H115 3.29 2.30 17.13; H116 3.21 0.73 16.66; H117 5.74 1.62 17.29; H118 5.24 0.59 16.07", "the saddle": "In1 1.78 2.98 14.53; In2 5.31 2.99 14.89; N6 5.31 5.08 14.80; In10 5.31 -2.88 14.55; N14 5.31 -0.82 14.76; In18 3.54 -0.02 13.83; In19 7.07 -0.02 13.83; N22 3.59 2.14 13.82; N23 7.02 2.14 13.82; N113 5.31 0.71 16.12; N114 5.31 2.46 17.03; H115 4.49 2.56 17.62; H116 6.13 2.56 17.62; H117 6.11 0.33 16.62; H118 4.50 0.33 16.61", "the path's end": "In1 1.90 2.95 14.81; In2 5.13 2.89 14.90; N6 5.29 4.99 14.82; In10 5.30 -2.83 14.58; N14 5.30 -0.68 14.80; In18 3.45 0.01 13.73; In19 7.15 0.03 13.78; N22 3.54 2.11 13.65; N23 6.98 2.16 13.88; N113 5.31 0.12 16.01; N114 3.44 2.76 16.44; H115 3.40 3.58 17.03; H116 3.41 1.95 17.06; H117 6.13 -0.10 16.57; H118 4.49 -0.10 16.57"}, "notes_on_the_results": {"doubts": ["One of the potential's lowest adsorbed complexes reacted as DFT relaxed it, by this step or another, so there may be a way with no barrier, or a deeper well before the saddle."]}, "run_times": ["relaxations with the learned potential PET-MAD and D3(BJ) (112 atoms): 45 s on 8 vCPUs (AMD EPYC).", "search for the step's paths with the learned potential PET-MAD and D3(BJ) (118 atoms): 2,085 s on 16 vCPUs (AMD EPYC).", "r²SCAN+rVV10 relaxation in our DFT code, with the learned potential PET-MAD choosing the steps, 4 runs (112 to 118 atoms): 50 to 261 s each on 16 vCPUs (AMD EPYC, Intel Xeon).", "r²SCAN+rVV10 single point in our DFT code, with a search for lower electronic states, 7 runs (112 to 118 atoms): 121 to 594 s each on 16 vCPUs (AMD EPYC, Intel Xeon).", "r²SCAN+rVV10 relaxation of a molecule in our DFT code, with the learned potential PET-MAD choosing the steps (6 atoms): 17 s on 8 vCPUs (AMD EPYC).", "r²SCAN+rVV10 single point of a molecule in our DFT code, with a search for lower electronic states (6 atoms): 16 s on 8 vCPUs (AMD EPYC).", "r²SCAN+rVV10 search for saddles and their ends in our DFT code, with the learned potential PET-MAD choosing the steps (118 atoms): 1,869 s on 16 vCPUs (Intel Xeon).", "rev-vdW-DF2 single point of a molecule in our DFT code, with a search for lower electronic states (6 atoms): 9 s on 8 vCPUs (AMD EPYC).", "RPBE single point of a molecule in our DFT code, with a search for lower electronic states (6 atoms): 6 s on 8 vCPUs (AMD EPYC).", "HSE06-D3(BJ) single point of a molecule in our DFT code, with a search for lower electronic states (6 atoms): 14 s on 8 vCPUs (AMD EPYC).", "rev-vdW-DF2 single point in our DFT code, with a search for lower electronic states (112 atoms): 107 s on 16 vCPUs (AMD EPYC).", "RPBE single point in our DFT code, with a search for lower electronic states (112 atoms): 62 s on 16 vCPUs (AMD EPYC).", "HSE06-D3(BJ) single point in our DFT code, with a search for lower electronic states (112 atoms): 29 s on one H200.", "rev-vdW-DF2 single points on 3 structures in our DFT code, with a search for lower electronic states (118 atoms): 970 s on 16 vCPUs (Intel Xeon).", "RPBE single points on 3 structures in our DFT code, with a search for lower electronic states (118 atoms): 539 s on 16 vCPUs (Intel Xeon).", "HSE06-D3(BJ) single points on 3 structures in our DFT code, with a search for lower electronic states (118 atoms): 78 s on one H100.", "r²SCAN+rVV10 force constants by finite differences in our DFT code, 4 runs (112 to 118 atoms): 1,868 to 3,236 s each on 16 vCPUs (Intel Xeon).", "r²SCAN+rVV10 force constants by finite differences in our DFT code (6 atoms): 58 s on 8 vCPUs (AMD EPYC)."]}